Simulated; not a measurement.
{"formula": "Ag3VO4", "space_group": "I-42m", "property": "dielectric response", "method": {"name": "r²SCAN perturbation theory, at 0 K", "program": "dft", "known_error": "In our tests against measurements, in r²SCAN, electronic permittivities over 5, in transition metals' compounds, were typically 16% too high (12 crystals)."}, "notes": ["In our tests on crystals that have gaps under 1.5 eV and no Pb or Bi, the electronic permittivity was up to 40% off.", "The indices and the reflectance, at normal incidence, hold well below the gap and above the vibrations, and the polarisability is by Clausius and Mossotti's relation. A single permittivity is a mean over directions, and the single index and the reflectance follow from the mean electronic permittivity. The principal indices are listed lowest first, and the birefringence is their spread.", "Tensors have x along a and y in the plane of a and b, and a Born tensor is that of the atom at its site's listed position, with a row for each direction of the field. An element's sites are numbered in the structure's order.", "The listed frequencies are harmonic, at Γ and transverse, with each degenerate set given once, and a negative one is imaginary. Stability away from Γ wasn't calculated.", "The remaining notes are on the crystal's structure and ground state.", "A real form can lie above another if it is made at high pressure or temperature. DFT can also misrank two forms, as r²SCAN puts rutile above anatase, and hcp Co above bcc.", "r²SCAN puts Cu's and Ag's filled d levels too high, so such a compound's gap is typically 0.8 to 1.5 eV too narrow, and can close."], "caution": "Some of these results are doubtful; see the notes after them.", "structure": {"cell": {"a": 4.975, "c": 9.804}, "sites": [["Ag", "2a", 0, 0, 0], ["Ag", "4d", 0, 0.5, 0.25], ["V", "2b", 0, 0, 0.5], ["O", "8i", 0.2003, 0.2003, 0.3988]], "relaxed_in": "r²SCAN", "starting_structure": "a measured one from the Crystallography Open Database"}, "values": {"static_permittivity": null, "electronic_permittivity": 5.0, "ionic_permittivity": null, "refractive_index": 2.24, "principal_refractive_indices": [2.228, 2.228, 2.253], "birefringence": 0.026, "reflectance_below_the_gap": 0.146, "electronic_polarisability_Å3_per_formula_unit": 16.6, "static_permittivity_tensor": null, "electronic_permittivity_tensor": [[4.96, 0, 0], [0, 4.96, 0], [0, 0, 5.08]], "born_charges_e": [{"site": "Ag1", "mean": 1.25, "tensor": [[1.5, 0, 0], [0, 1.5, 0], [0, 0, 0.75]]}, {"site": "Ag2", "mean": 1.24, "tensor": [[1.13, 0.1, 0], [-0.1, 1.13, 0], [0, 0, 1.44]]}, {"site": "V", "mean": 4.29, "tensor": [[4.28, 0, 0], [0, 4.28, 0], [0, 0, 4.29]]}, {"site": "O", "mean": -2.0, "tensor": [[-2.01, -0.87, 0.94], [-0.87, -2.01, 0.94], [0.88, 0.88, -1.98]]}], "infrared_active_frequencies_cm-1": [-35, -32, 58, 147, 166, 246, 324, 347, 738, 741], "permittivity_that_each_adds": null, "other_optical_frequencies_cm-1": [71, 286, 368, 368, 795], "highest_polar_longitudinal_frequency_cm-1": 825}, "measured": ["Measured on Ag3VO4 (C2/c): highest zone-centre phonon 822 cm⁻¹ (powder, 295 K, Raman spectroscopy)."], "ground_state": {"method": "r²SCAN", "program": "dft", "energy_above_hull_meV_per_atom": 37, "magnetic_order": "none"}, "notes_on_the_results": {"notes": ["The least direct gap is only 1.13 eV in r²SCAN, whose gaps are usually too narrow, so the electronic permittivity and the figures that follow from it may be too large. In our tests r²SCAN's ε∞ was 7% above measurement in GaAs, but 29% in Cu₂O, whose band edge has d states.", "The static permittivity is too unsure to count as a result. A vibration at Γ is imaginary, at 35i cm⁻¹, so in r²SCAN the crystal would distort, unless zero-point motion or heat holds it. The ions' response holds only at a minimum. Moving the atoms along the vibration at 35i cm⁻¹ would lower the space group to Fmm2. From the electrons and the real vibrations alone, the static permittivity would be 10.4 in the plane of a and b and 8.45 along c, with a mean of 9.74.", "The lowest optical vibration's kinetic energy is 85% Ag, and the highest one's 100% O.", "By site, the lowest vibration's kinetic energy is 74% Ag1 and 11% Ag2.", "The remaining notes are on the crystal's structure and ground state.", "The crystal lies 37 meV per atom above another structure of this formula, a measured one (COD 4001677) in space group C2/c."]}, "run_times": {"this_property": ["r²SCAN DFPT Γ-point phonons, permittivity and Born charges with their ground state (8 atoms, 200 k-points, further k-points of its own for the field's response): 40 s on 16 vCPUs (AMD EPYC).", "r²SCAN DFPT Γ-point phonons with their ground state (8 atoms, 800 k-points): 73 s on 16 vCPUs (AMD EPYC).", "Together these used 30 vCPU-minutes."]}}